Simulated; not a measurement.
{"formula": "SrCa2H6", "space_group": "Immm", "property": "spin–orbit splittings at the band edges", "method": {"name": "r²SCAN with spin–orbit coupling", "program": "dft", "known_error": "In our tests on 11 semiconductors with no atom heavier than tellurium, r²SCAN's split-off energies were typically 5% under the measured ones (in Carrier and Wei, arXiv:cond-mat/0403409), while its gaps are usually too narrow, and its spin splittings have had only one test against measurement (Sakano et al., arXiv:1205.3005)."}, "notes": ["The bands, and so the gap, were made self-consistent with spin–orbit coupling, with no atom moved.", "The crystal has an inversion, which with time reversal keeps every level twofold, so no band's spins are split.", "Coordinates of k are in the reciprocal axes of the conventional cell."], "structure": {"cell": {"a": 3.938, "b": 5.575, "c": 11.775}, "sites": [["Sr", "2a", 0, 0, 0], ["Ca", "4i", 0, 0, 0.3315], ["H", "4h", 0, 0.2348, 0.5], ["H", "8l", 0, 0.2576, 0.1722]], "relaxed_in": "r²SCAN", "starting_structure": "a calculated one from the Alexandria database"}, "values": {"r²SCAN_gap_without_the_coupling_eV": 0.79, "r²SCAN_gap_with_the_coupling_eV": 0.79, "valence_top_at": "Γ", "conduction_bottom_at": "zone-boundary point k = (0, 0, 1)", "valence_spin_splitting_meV": 0, "valence_spin_splitting_coefficient_α_eV_Å": 0, "conduction_spin_splitting_meV": 0, "conduction_spin_splitting_coefficient_α_eV_Å": 0}, "ground_state": {"method": "r²SCAN", "program": "dft", "energy_above_hull_meV_per_atom": 39, "magnetic_order": "none"}, "notes_on_the_results": {"notes": ["Without the coupling, neither edge is a threefold level that lies clear of the other bands, so no split-off energy is given.", "The remaining notes are on the crystal's structure and ground state.", "At its size, the gap in r²SCAN is typically 20 to 40% too narrow, by our tests, and can be under half the real one."]}, "run_times": {"this_property": ["r²SCAN+SOC single point with band energies (9 atoms, 128 k-points, with a search for the band edges over many further k-points): 13 s on 16 vCPUs (Intel Xeon)."]}}